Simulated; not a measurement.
{"formula": "SrRuPdAs2", "space_group": "I-4m2", "property": "plasma frequency and Fermi velocity", "method": {"name": "r²SCAN", "program": "The DFT code and BoltzTraP2 26.3.1", "known_error": "In our tests on 28 metals, its plasma frequencies missed the measured ones by 13% in the median and were mostly too high, most of all in the magnets Fe and FeSn, at 1.7 and 2.6 times the measured."}, "notes": ["BoltzTraP2 interpolated the bands from 187 irreducible k-points. The sums over the Fermi surface are at 300 K, without spin–orbit coupling. The plasma frequency is Drude's, unscreened. All electrons are taken to have one mean free path λ, which isn't calculated. Correlations that make electrons heavier are left out.", "These are the figures of the magnetic order that is given, and can change much with that order."], "caution": "The crystal's structure or ground state is in some doubt; see the notes after the results.", "values": {"plasma_frequency_eV": 3.75, "rms_fermi_velocity_1e5_m_per_s": 3.96, "resistivity_times_mean_free_path_1e-16_ohm_m2": 15.6, "lowest_plasma_frequency_eV": 3.32, "highest_plasma_frequency_eV": 3.95, "resistivity_times_mean_free_path_along_best_axis_1e-16_ohm_m2": 13.8, "resistivity_times_mean_free_path_along_worst_axis_1e-16_ohm_m2": 20.9, "spin_polarisation_of_current_percent": -3}, "structure": {"cell": {"a": 4.067, "c": 12.284}, "sites": [["Sr", "2a", 0, 0, 0], ["Ru", "2c", 0, 0.5, 0.25], ["Pd", "2d", 0, 0.5, 0.75], ["As", "4e", 0, 0, 0.364]], "relaxed_in": "r²SCAN", "starting_structure": "a calculated one from the Alexandria database"}, "ground_state": {"method": "r²SCAN", "program": "dft", "energy_above_hull_meV_per_atom": 99, "magnetic_order": "ferromagnetic", "kind_of_order_is_decided_in_this_method": false}, "notes_on_the_results": {"notes": ["The plasma frequency is 3.95 eV in the ab plane and 3.32 along c, with a root mean square of 3.75.", "The resistivity times λ is 13.8 × 10⁻¹⁶ Ω m² in the ab plane and 20.9 along c, with a harmonic mean of 15.6.", "The mean plasma frequency is 2.61 eV for the majority spin and 2.69 eV for the minority spin, which add in squares. In these sums the two spins have 0.40 and 0.30 states per eV and atom, with root-mean-square velocities of 3.65 and 4.35 × 10⁵ m/s. With one relaxation time, the current's spin polarisation is 3%, in favour of the minority spin.", "The remaining notes are on the crystal's structure and ground state.", "The magnetic order is undecided, since the lowest states are too close to rank with confidence. DFT often gives a metal weak moments that the real one lacks, so this one's may not be real."]}, "run_times": {"this_property": ["r²SCAN single point with band energies (5 atoms, 864 k-points, bands at 87 k-points, spin-polarised): 42 s on 4 vCPUs (AMD EPYC).", "r²SCAN single point with band energies, 2 runs (5 atoms, 864 k-points, spin-polarised): 29 s (bands at 320 k-points) and 38 s (bands at 187 k-points) on 16 vCPUs.", "BoltzTraP2, band interpolation and Boltzmann transport, 2 runs (5 atoms, 8 bands): 6 s (87 irreducible k-points) and 8 s (187 irreducible k-points) on 4 vCPUs (Intel Xeon).", "Together these used 22 vCPU-minutes."]}}